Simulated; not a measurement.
{"formula": "FeIr2Al4", "space_group": "R-3m", "property": "magnetic ground state among collinear orders", "method": {"name": "r²SCAN", "program": "dft", "known_error": "On metals of V to Ni other than oxides and halides in our tests, it told rightly whether a magnet has a net moment or is an antiferromagnet in 82 of 96, made strong magnets' net moments 14% too large on average, and gave moments to 13 of 22 that have no magnetic order. Its competing phases and elements may have used any of our builds. Put on one zero, their energies agreed within 0.13 meV per atom in nine of ten, but about one magnetic run in fifty ended in another state."}, "notes": ["The moments are spins alone, and a site's is that within a sphere whose radius is about 0.4 of its atom's shortest bond.", "The values with spin–orbit coupling rest on a further run, with no atom moved and the spins started along c. All the others leave it out.", "Moments that are too large can reverse the polarisation's sign, as they do in iron.", "r²SCAN puts the magnetic metals Cr, Fe and Co too low in energy beside many of their compounds, so one that has been made can seem unstable, most of all where that element is among its competing phases.", "In our tests r²SCAN made most magnetic metals' net moments too large, a few by over half. A weak moment can be several times too large, and even a large one may not be real."], "caution": "Some of these results are doubtful; see the notes after them.", "values": {"magnetic_order": "ferromagnetic", "kind_of_order_is_decided_in_this_method": true, "net_moment_μB_per_formula_unit": 2.36, "magnetisation_T": 0.27, "site_moments_μB": {"Fe": 2.52, "Ir": 0.04}, "spin_polarisation_at_fermi_level_percent": -44, "with_spin_orbit": {"sizes_of_spin_moments_μB": {"Fe": 2.56}, "net_spin_moment_μB_per_formula_unit": 2.51}, "without_it_on_the_same_k_points": {"sizes_of_spin_moments_μB": {"Fe": 2.57}, "net_spin_moment_μB_per_formula_unit": 2.53}, "list_of_orders": [{"order": "parallel spins", "energy_meV_per_magnetic_atom": 0}, {"order": "spins opposed in none of the Fe–Fe pairs at 4.23 Å, all at 7.05 Å and none at 7.33 Å", "energy_meV_per_magnetic_atom": 10.6}, {"order": "spins opposed in 1/3 of the Fe–Fe pairs at 4.23 Å, 1/6 at 7.05 Å and 2/3 at 7.33 Å", "energy_meV_per_magnetic_atom": 41}, {"order": "spins opposed in 2/3 of the Fe–Fe pairs at 4.23 Å, 2/3 at 7.05 Å and 1/3 at 7.33 Å", "energy_meV_per_magnetic_atom": 59}]}, "structure": {"cell": {"a": 4.229, "c": 19.833}, "sites": [["Fe", "3a", 0, 0, 0], ["Ir", "6c", 0, 0, 0.2565], ["Al", "6c", 0, 0, 0.1298], ["Al", "6c", 0, 0, 0.3878]], "relaxed_in": "r²SCAN", "starting_structure": "a calculated one from the Alexandria database"}, "ground_state": {"method": "r²SCAN", "program": "dft", "energy_above_hull_meV_per_atom": 23}, "notes_on_the_results": {"notes": ["By their coarse meshes of k-points, the list's energies can be several meV off.", "The polarisation is averaged over about 0.1 eV, and is negative since it favours the minority spin.", "This is the lowest state found from eight collinear starts. The list's distances and energies, per Fe, are from rougher runs with fewer k-points, on the structure relaxed from parallel spins. With the full k-points, and relaxed only where that promised a gain, the best other state lies 10.8 meV per Fe higher. The list leaves out further states, from +66 up."]}}